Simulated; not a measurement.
{"formula": "LaAgPb", "space_group": "P6_3mc", "property": "optical response and colour of a metal", "method": {"name": "r²SCAN", "program": "dft", "known_error": "In our tests on 21 metals, its reflectance near 633 nm missed the measured one by 4 percentage points in the median, but by 19 to 28 in copper, TiN and AuAl₂, and in an earlier test by 38 in VN."}, "notes": ["The spectrum is that of independent particles, without local fields or spin–orbit coupling. The free electrons' damping isn't calculated, but taken as 0.1 eV. The transitions between bands are smeared by 0.1 eV, and their lifetimes, which would smooth peaks and dips, are left out.", "A reflectance is a flat surface's at normal incidence, and the colour is that of its mirror reflection in daylight. They and ε are means over polarisations. The film is free-standing and has that mean ε, and the sunlight is AM1.5G. The sphere is far smaller than the wavelength, and a value for a range is a mean over photon energy. The dip is the lowest clear local minimum from 390 to 750 nm, and its place is only rough.", "r²SCAN puts the filled d bands of Ag too high, so any transitions from them begin too low, in a true metal by some tenths of an eV. r²SCAN misplaces the f levels of La, so the transitions from or to them are unreliable."], "caution": "Some of these results are doubtful; see the notes after them.", "values": {"unscreened_plasma_energy_of_free_electrons_eV": null, "polarisation_of_plasmon_and_onset": "none, as they are those of the mean ε", "lowest_plasmon_eV": null, "interband_onset_eV": null, "reflectance_percent": {"450 nm": 56, "550 nm": 53, "633 nm": 57, "650 nm": 57}, "permittivity_at_633_nm": {"ε1": 2.1, "ε2": 28}, "dip_in_reflectance": {"wavelength_nm": 530, "reflectance_percent": 53}, "interband_ε2": {"0.5 eV": 7.1, "0.75 eV": 17, "1 eV": 19, "1.25 eV": 19, "1.5 eV": 33, "2 eV": 26, "3 eV": 10, "5 eV": 7.6}, "colour_CIELAB": {"L*": 79, "a*": 2, "b*": 0, "C*": 2}, "sunlight_absorbed_by_an_opaque_piece_percent": 46, "daylight_through_a_10_nm_film_percent": 20, "width_of_hyperbolic_range_eV": 0.0, "absorption_of_a_small_sphere_in_water_um2_per_um3": {"400 to 700 nm": 15, "700 to 1350 nm": 2.6}, "mean_interband_ε2_from_800_to_2500_nm": 19}, "structure": {"cell": {"a": 4.905, "c": 7.951}, "sites": [["La", "2a", 0, 0, 0], ["Ag", "2b", "1/3", "2/3", 0.1978], ["Pb", "2b", "1/3", "2/3", 0.7832]], "relaxed_in": "r²SCAN", "starting_structure": "a calculated one from the Materials Project"}, "ground_state": {"method": "r²SCAN", "program": "dft", "energy_above_hull_meV_per_atom": 0, "magnetic_order": "none"}, "notes_on_the_results": {"notes": ["In this method it is a semimetal, whose few free carriers depend on how the Fermi level is smeared. Their plasma energy comes out about 1.0 eV (1.1 across c and 0.7 along c), which is too rough to count as a value, and the plasmon gets none either.", "Up to 8 eV, the mean ε₂ of the transitions between bands has a local peak of 37 at 1.6 eV. It is already over 1 at 0.3 eV, the lowest energy that is looked at, so no onset is given.", "At 633 nm, by axis, ε is 6.2 + 24i across c and −6.0 + 35i along c. Depending on the polarisation, it reflects 53% across c and 65% along c, a contrast of 12 points.", "The absorption of a small sphere of it in water has no strong, clear peak between 0.5 and 5 eV, but rises to 72 μm² per μm³ by 5 eV. The sphere's plasmon needs ε₁ near −3.5 and a small ε₂.", "From 1.88 eV to 2.51 eV, ε₁ is negative for one polarisation and positive for another, and that is the widest of several such stretches. But to count as hyperbolic it has to be larger in size than ε₂ in both, and no such range is 0.05 eV wide. Within that stretch it comes nearest at 2.00 eV, where ε is 5.6 + 24i across c and −7.5 + 31i along c.", "The remaining notes are on the crystal's structure and ground state.", "Learned potentials relaxed some other structures of this formula and put them higher, and DFT didn't calculate them, so one may still be lower.", "Spin–orbit coupling takes the ground state's density of states at the Fermi level from 0.07 to 0.10 per eV per atom."]}, "run_times": {"this_property": ["r²SCAN single point with independent-particle optics (6 atoms, 486 k-points, 70 empty bands): 24 min on 4 vCPUs (AMD EPYC)."]}}